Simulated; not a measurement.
{"formula": "Hf5Rh4Zn", "space_group": "P4/mmm", "property": "optical response and colour of a metal", "method": {"name": "r²SCAN", "program": "dft", "known_error": "In our tests on 21 metals, its reflectance near 633 nm missed the measured one by 4 percentage points in the median, but by 19 to 28 in copper, TiN and AuAl₂, and in an earlier test by 38 in VN."}, "notes": ["The spectrum is that of independent particles, without local fields or spin–orbit coupling. The free electrons' damping isn't calculated, but taken as 0.1 eV. The transitions between bands are smeared by 0.1 eV, and their lifetimes, which would smooth peaks and dips, are left out.", "A reflectance is a flat surface's at normal incidence, and the colour is that of its mirror reflection in daylight. They and ε are means over polarisations. The film is free-standing and has that mean ε, and the sunlight is AM1.5G. The sphere is far smaller than the wavelength, and a value for a range is a mean over photon energy. The dip is the lowest clear local minimum from 390 to 750 nm, and its place is only rough.", "The lowest plasmon is taken as the first energy at which ε₁ rises through zero with an ε₂ under 2, or under 5 if that zero is sharp. The strongest peak of energy loss can lie far higher. Over 8 eV ε₁ often grazes zero, so the plasmon can be many eV wide, and another zero could have counted. Its energy hasn't been tested against measurement."], "structure": {"cell": {"a": 3.31, "c": 15.788}, "sites": [["Hf", "1a", 0, 0, 0], ["Hf", "2g", 0, 0, 0.1994], ["Hf", "2g", 0, 0, 0.3974], ["Rh", "2h", 0.5, 0.5, 0.0988], ["Rh", "2h", 0.5, 0.5, 0.2982], ["Zn", "1d", 0.5, 0.5, 0.5]], "relaxed_in": "r²SCAN", "starting_structure": "a calculated one from the Alexandria database"}, "values": {"unscreened_plasma_energy_of_free_electrons_eV": 5.04, "least_unscreened_plasma_energy_over_polarisations_eV": 3.19, "polarisation_of_plasmon_and_onset": "across c", "lowest_plasmon_eV": 12.55, "interband_onset_eV": null, "reflectance_percent": {"450 nm": 36, "550 nm": 50, "633 nm": 55, "650 nm": 56}, "permittivity_at_633_nm": {"ε1": -4.3, "ε2": 14}, "dip_in_reflectance": {"wavelength_nm": 420, "reflectance_percent": 35}, "interband_ε2": {"0.5 eV": 66, "0.75 eV": 38, "1 eV": 25, "1.25 eV": 23, "1.5 eV": 22, "2 eV": 14, "3 eV": 9.0, "5 eV": 12}, "plasmonic_quality_−ε1/ε2_at_633_nm": 0.31, "colour_CIELAB": {"L*": 76, "a*": 0, "b*": 14, "C*": 14}, "sunlight_absorbed_by_an_opaque_piece_percent": 40, "daylight_through_a_10_nm_film_percent": 34, "width_of_hyperbolic_range_eV": 0.0, "absorption_of_a_small_sphere_in_water_um2_per_um3": {"400 to 700 nm": 20, "700 to 1350 nm": 5.8}, "mean_interband_ε2_from_800_to_2500_nm": 32}, "ground_state": {"method": "r²SCAN", "program": "dft", "energy_above_hull_meV_per_atom": 52, "magnetic_order": "none"}, "notes_on_the_results": {"notes": ["The free electrons' plasma energy is 5.04 eV (5.8 across c and 3.2 along c). The plasmon is given for light polarised across c, where the crystal conducts best. That polarisation's ε₁ first rises through zero at 2.53 eV, but with an ε₂ of 8.9 that is too damped to count as a plasmon. The lowest zero that is sharp, or has little loss, is the plasmon at 12.55 eV.", "Up to 8 eV, the mean ε₂ of the transitions between bands has a local peak of 16 at 4.4 eV. For light polarised across c, the ε₂ of the transitions between bands is already over 1 at 0.3 eV, the lowest energy that is looked at, so no onset is given. A clear window, in which it stays under 1 just above the plasmon, is looked for only where the plasmon lies under 5 eV.", "At 633 nm, depending on the polarisation, it reflects 53% across c and 58% along c, a contrast of 5 points.", "Between 0.5 and 5 eV, a small sphere of it in water absorbs with its most prominent peak at 2.59 eV, where its cross-section for each volume is 26 μm² per μm³ and ε is 0.58 + 8.5i for the polarisation that absorbs most. By 5 eV that cross-section has risen further, to 42. The sphere's plasmon needs ε₁ near −3.5 and a small ε₂.", "From 5.56 eV to 5.92 eV, ε₁ is negative for one polarisation and positive for another, and that is the widest of several such stretches. But to count as hyperbolic it has to be larger in size than ε₂ in both, and no such range is 0.05 eV wide. Within that stretch it comes nearest at 5.72 eV, where ε is −2.5 + 10i across c and 0.97 + 9.0i along c."]}, "run_times": {"this_property": ["r²SCAN single point with independent-particle optics (10 atoms, 324 k-points, 162-point k-mesh for the optics, 206 bands, k·p interpolation between the k-points): 2.0 min on 4 vCPUs (AMD EPYC)."]}}